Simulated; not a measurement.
{"formula": "MoAl3", "space_group": "Immm", "property": "optical response and colour of a metal", "method": {"name": "r²SCAN", "program": "dft", "known_error": "In our tests on 21 metals, its reflectance near 633 nm missed the measured one by 4 percentage points in the median, but by 19 to 28 in copper, TiN and AuAl₂, and in an earlier test by 38 in VN."}, "notes": ["The spectrum is that of independent particles, without local fields or spin–orbit coupling. The free electrons' damping isn't calculated, but taken as 0.1 eV. The transitions between bands are smeared by 0.1 eV, and their lifetimes, which would smooth peaks and dips, are left out.", "A reflectance is a flat surface's at normal incidence, and the colour is that of its mirror reflection in daylight. They and ε are means over polarisations. The film is free-standing and has that mean ε, and the sunlight is AM1.5G. The sphere is far smaller than the wavelength, and a value for a range is a mean over photon energy.", "These are the figures of the magnetic order that is given, and can change much with that order. The plasma energy and colour can be far off if the moments are false.", "The lowest plasmon is taken as the first energy at which ε₁ rises through zero with an ε₂ under 2, or under 5 if that zero is sharp. The strongest peak of energy loss can lie far higher. Over 8 eV ε₁ often grazes zero, so the plasmon can be many eV wide, and another zero could have counted. Its energy hasn't been tested against measurement.", "The remaining notes are on the crystal's structure and ground state.", "r²SCAN can give a metal moments that are too large, or that the real one lacks, and can choose the wrong order."], "structure": {"cell": {"a": 3.647, "b": 3.956, "c": 8.297}, "sites": [["Mo", "2a", 0, 0, 0], ["Al", "2c", 0.5, 0.5, 0], ["Al", "4j", 0.5, 0, 0.2491]], "relaxed_in": "r²SCAN", "starting_structure": "a calculated one from the Alexandria database"}, "values": {"unscreened_plasma_energy_of_free_electrons_eV": 3.07, "polarisation_of_plasmon_and_onset": "along b", "lowest_plasmon_eV": 18.5, "interband_onset_eV": null, "reflectance_percent": {"450 nm": 52, "550 nm": 52, "633 nm": 49, "650 nm": 48}, "permittivity_at_633_nm": {"ε1": 25, "ε2": 19}, "interband_ε2": {"0.5 eV": 20, "0.75 eV": 12, "1 eV": 12, "1.25 eV": 9.5, "1.5 eV": 9.2, "2 eV": 21, "3 eV": 25, "5 eV": 17}, "colour_CIELAB": {"L*": 77, "a*": -1, "b*": -1, "C*": 1}, "sunlight_absorbed_by_an_opaque_piece_percent": 53, "daylight_through_a_10_nm_film_percent": 18, "width_of_hyperbolic_range_eV": null, "absorption_of_a_small_sphere_in_water_um2_per_um3": {"400 to 700 nm": 6.5, "700 to 1350 nm": 3.6}, "mean_interband_ε2_from_800_to_2500_nm": 12}, "ground_state": {"method": "r²SCAN", "program": "dft", "energy_above_hull_meV_per_atom": 44, "magnetic_order": "antiferromagnetic"}, "notes_on_the_results": {"notes": ["The free electrons' plasma energy is 3.07 eV (2.9 along a, 3.2 along b and 3.1 along c). The plasmon is given for light polarised along b, where the crystal conducts best. That polarisation's ε₁ first rises through zero at 0.71 eV, but with an ε₂ of 14 that is too damped to count as a plasmon. The lowest zero that is sharp, or has little loss, is the plasmon at 18.50 eV.", "Up to 8 eV, the mean ε₂ of the transitions between bands has local peaks of 24 at 2.2 eV and 24 at 3.1 eV. For light polarised along b, the ε₂ of the transitions between bands is already over 1 at 0.3 eV, the lowest energy that is looked at, so no onset is given. A clear window, in which it stays under 1 just above the plasmon, is looked for only where the plasmon lies under 5 eV.", "At 633 nm, by axis, ε is 19 + 11i along a, 21 + 8.9i along b and 35 + 36i along c. Depending on the polarisation, it reflects 44% along a, 44% along b and 59% along c, a contrast of 16 points by the unrounded values.", "Between 0.5 and 5 eV, a small sphere of it in water absorbs with its most prominent peak at 0.72 eV, where its cross-section for each volume is 4.8 μm² per μm³ and ε is 1.4 + 12i for the polarisation that absorbs most. By 5 eV that cross-section has risen further, to 30. The sphere's plasmon needs ε₁ near −3.5 and a small ε₂.", "From 4.04 eV to 5.70 eV, ε₁ is negative for one polarisation and positive for another, and that is the widest of several such stretches. But to count as hyperbolic it has to be larger in size than ε₂ in both, and no such range is 0.05 eV wide. Within that stretch it comes nearest at 5.52 eV, where ε is −2.9 + 15i along a, −6.9 + 12i along b and 3.4 + 15i along c.", "The order of its spins splits polarisations that the structure makes alike, so its contrast between polarisations and any hyperbolic range may owe something to that order, and aren't given as values.", "The remaining notes are on the crystal's structure and ground state.", "The crystal lies 44 meV per atom above another structure of this formula, one from the Materials Project in space group C2/m."]}, "run_times": {"this_property": ["r²SCAN single point with independent-particle optics (8 atoms, 1,920 k-points, 960-point k-mesh for the optics, 72 bands, k·p interpolation between the k-points, spin-polarised): 43 s on 16 vCPUs (AMD EPYC)."]}}